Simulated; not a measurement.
{"material": "amorphous Ti₆₅Al₃₅ oxide", "nominal_atomic_percent": {"Al": 12.39, "O": 64.6, "Ti": 23.01}, "how_its_cells_were_made": "The learned potential PET-MAD-S 1.6 cooled 6 melts of about 98 atoms (starting temperature 2900 to 3400 K) at 63 to 74 K/ps, with its pressure corrected to DFT's, to 45% of their starting temperature, and then to 300 K in a few ps. VASP, in r²SCAN+rVV10 without spin, then relaxed each glass's atoms and volume at 0 K. Springs kept the hot anions from pairing. So fast a quench leaves more disorder than a real glass has, and the composition may really crystallise or unmix.", "cell": "Number 4 of 6. One cell's values scatter about the glass's.", "atoms_in_the_cell": {"Al": 12, "O": 62, "Ti": 22}, "structure": {"method": "A learned potential's quench, last relaxed in r²SCAN+rVV10 by our DFT code.", "cubic_cell_side_angstrom": 10.333, "positions_angstrom": {"Al": [[0.64, 2.73, 5.64], [5.58, 7.18, 9.74], [8.9, 2.96, 8.08], [1.98, 2.31, 2.94], [1.93, 2.5, 8.28], [4.51, 3.9, 7.31], [8.32, 8.01, 5.55], [9.54, 9.7, 1.12], [9.42, 1.94, 2.8], [0.15, 5.78, 4.87], [0.74, 8.44, 6.49], [2.41, 10.19, 10.24]], "O": [[8.75, 4.71, 7.73], [3.34, 1.7, 1.78], [5.55, 5.81, 4.37], [2.69, 8.97, 8.95], [2.21, 0.65, 4.05], [8.9, 6.29, 5.33], [8.29, 3.42, 2.56], [3.78, 4.12, 0.51], [5.4, 3.79, 2.92], [7.39, 6.15, 2.23], [0.88, 4.47, 5.83], [2.21, 9.31, 6.23], [3.69, 4.93, 5.81], [8.47, 9.78, 9.9], [1.92, 1.94, 6.6], [1.68, 6.25, 8.54], [5.84, 5.03, 7.12], [6.94, 6.97, 6.39], [0.43, 2.46, 3.96], [0.06, 10.16, 2.68], [0.1, 8.29, 8.08], [4.52, 5.93, 9.24], [8.92, 4.82, 0.37], [8.43, 2.41, 9.74], [0.33, 2.97, 8.8], [5.32, 7.42, 1.14], [4.78, 2.56, 6.2], [3.4, 6.19, 2.99], [7.25, 2.59, 7.37], [10.24, 7.1, 0.36], [5.45, 8.46, 8.53], [0.48, 2.37, 1.56], [0.3, 5.87, 3.15], [2.59, 6.89, 0.66], [1.21, 6.86, 5.82], [3.6, 9.62, 1.1], [4.93, 2.73, 8.73], [2.06, 8.32, 3.0], [2.83, 4.07, 8.09], [8.48, 8.32, 1.72], [5.7, 1.69, 0.89], [8.64, 0.91, 1.51], [4.93, 8.8, 3.16], [1.25, 4.69, 0.45], [8.4, 1.25, 4.1], [10.0, 8.84, 5.17], [3.19, 2.83, 4.36], [7.56, 3.9, 5.02], [7.27, 8.62, 4.19], [9.5, 2.24, 6.48], [6.41, 9.86, 1.52], [2.67, 1.48, 9.54], [3.54, 7.02, 7.0], [6.49, 0.4, 8.87], [7.38, 7.19, 9.66], [0.8, 9.58, 0.22], [4.26, 0.34, 6.98], [2.34, 4.11, 2.72], [4.97, 8.5, 5.8], [8.09, 9.04, 7.04], [4.87, 0.75, 4.01], [6.64, 0.62, 5.93]], "Ti": [[7.34, 8.99, 8.6], [3.65, 7.86, 2.11], [3.67, 8.93, 7.35], [7.08, 4.52, 3.19], [4.16, 2.47, 0.18], [3.45, 1.37, 5.41], [2.93, 5.42, 9.78], [8.53, 6.52, 0.69], [1.08, 9.52, 3.92], [1.03, 7.87, 9.51], [4.79, 0.37, 2.13], [7.45, 1.04, 0.16], [5.78, 1.48, 7.55], [2.21, 5.66, 6.82], [6.73, 8.18, 2.31], [7.64, 5.18, 6.47], [10.17, 3.49, 0.25], [5.86, 9.67, 4.82], [5.17, 6.5, 6.0], [1.69, 5.65, 2.07], [4.01, 4.54, 3.82], [7.85, 2.04, 5.52]]}}, "density": {"method": "The volume that VASP's r²SCAN+rVV10 gave after the learned potential's quench.", "known_error": "It was 4% from the measured density (root mean square) in 45 oxide glasses and dense films.", "g_per_cm3": 3.57}, "thermal_conductivity": {"method": "Calculated by the harmonic theory of Allen and Feldman, in r²SCAN+rVV10 without spin, by our plane-wave PAW DFT code. That relaxed the cell's atoms again at its volume, to 0.003 eV/Å, and found its force constants by perturbation theory, at 500 eV and Γ. They were interpolated to 4×4×4 wavevectors, with the long-ranged forces of the Born charges. A mode's diffusivity sums its couplings to the others by the heat flux, and we gave that sum's delta function a Gaussian's standard deviation of 1.4 meV, which is four spacings of the lower half of the modes. The modes have Bose–Einstein statistics, and the structure is frozen at every temperature. Anharmonicity, the long free paths of sound waves, any electrons' heat and a film's interfaces are left out.", "known_error": "It usually reads low, and it failed its check on films. For about 55 bulk oxide glasses at room temperature, it gave a median 0.8 of the measured value, and 0.65 to 1.1 for eight in ten. About a quarter of those were measured as diffusivities, which we multiplied by our own heat capacities. For 19 oxide and nitride films the median was 0.8 too, but that range was 0.5 to 1.6, and it predicted the changes between one laboratory's films no better than assuming none. In–Zn and In–Ga–Zn oxides read 0.45 to 0.75, and no oxide of Hf or Zr could be checked. Other temperatures are nearly unchecked, and the cold values can be much lower still, as Si₃N₄'s was at 100 K.", "at_300_k_w_per_m_k": 1.25, "along_x_y_and_z_at_300_k_w_per_m_k": [1.32, 1.18, 1.23], "by_temperature_w_per_m_k": {"100 K": 0.518, "150 K": 0.791, "200 K": 0.993, "250 K": 1.14, "300 K": 1.25, "400 K": 1.38, "500 K": 1.46, "600 K": 1.51}}, "dielectric_response": {"method": "Perturbation theory in r²SCAN+rVV10 by our DFT code, on a shifted 2×2×2 mesh, with the ions' part from the harmonic modes at Γ. One soft mode can dominate that part in a cell.", "known_error": "These weren't themselves checked against measurements. In 356 oxide cells both constants were a median 2% above those of a method in VASP, whose static constant erred by about 25% against measured oxides. That one was 1.6 to 1.8 times too high for five of nine films with much La or Zr, and only 0.4 to 0.6 of the four highest measured constants, those of Nb₂O₅, SrTa₂O₆, LaLuO₃ and a bismuth borate.", "electronic_dielectric_constant": 4.42, "static_dielectric_constant": 17.6, "mean_born_charges_e": {"Al": 3.23, "O": -2.32, "Ti": 4.78}}, "run_times": ["r²SCAN+rVV10 relaxation, perturbation theory with a field and Allen–Feldman sums in our DFT code (96 atoms): 390 s on 16 vCPUs (AMD EPYC)."]}